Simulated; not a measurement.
{"formula": "Nb3VS6", "space_group": "P6_322", "property": "plasma frequency and Fermi velocity", "method": {"name": "r²SCAN", "program": "The DFT code and BoltzTraP2 26.3.1", "known_error": "In our tests on 28 metals, its plasma frequencies missed the measured ones by 13% in the median and were mostly too high, most of all in the magnets Fe and FeSn, at 1.7 and 2.6 times the measured."}, "notes": ["BoltzTraP2 interpolated the bands from 556 irreducible k-points. The sums over the Fermi surface are at 300 K, without spin–orbit coupling. The plasma frequency is Drude's, unscreened. All electrons are taken to have one mean free path λ, which isn't calculated. Correlations that make electrons heavier are left out.", "These are the figures of the magnetic order that is given, and can change much with that order.", "The remaining notes are on the crystal's structure and ground state.", "r²SCAN can give a metal moments that are too large, or that the real one lacks, and can choose the wrong order."], "caution": "Some of these results are doubtful; see the notes after them.", "structure": {"cell": {"a": 5.8, "c": 12.218}, "sites": [["Nb", "2a", 0, 0, 0], ["Nb", "4f", "1/3", "2/3", 0.5024], ["V", "2c", "1/3", "2/3", 0.25], ["S", "12i", 0.0032, 0.3346, 0.372]], "relaxed_in": "r²SCAN", "starting_structure": "a calculated one from the Materials Project"}, "values": {"plasma_frequency_eV": 0.45, "rms_fermi_velocity_1e5_m_per_s": 2.14, "resistivity_times_mean_free_path_1e-16_ohm_m2": 778, "lowest_plasma_frequency_eV": 0.42, "highest_plasma_frequency_eV": 0.49, "resistivity_times_mean_free_path_along_best_axis_1e-16_ohm_m2": 642, "resistivity_times_mean_free_path_along_worst_axis_1e-16_ohm_m2": 870}, "ground_state": {"method": "r²SCAN", "program": "dft", "energy_above_hull_meV_per_atom": 0, "magnetic_order": "antiferromagnetic", "kind_of_order_is_decided_in_this_method": false}, "notes_on_the_results": {"notes": ["The plasma frequency is 0.42 eV in the ab plane and 0.49 along c, with a root mean square of 0.45.", "The resistivity times λ is 870 × 10⁻¹⁶ Ω m² in the ab plane and 642 along c, with a harmonic mean of 778.", "In this method it has few carriers, whose number rests on a slight overlap of the bands, so these figures are only rough.", "The remaining notes are on the crystal's structure and ground state.", "The magnetic order is undecided, since the lowest states are too close to rank with confidence.", "The ground state's bands, in r²SCAN, touch or overlap only slightly, and that functional can close a real gap."]}, "run_times": {"this_property": ["r²SCAN single point with band energies, 7 runs (20 atoms, 324 k-points, spin-polarised): from 28 s (bands at 35 k-points) to 5.5 min (bands at 320 k-points) on 16 vCPUs, summing to 17 min.", "BoltzTraP2, band interpolation and Boltzmann transport, 4 runs (20 atoms, 16 bands): from 3 s (35 irreducible k-points) to 5 s (556 irreducible k-points) on 4 vCPUs (AMD EPYC), summing to 14 s.", "Together these used 4.5 vCPU-hours."]}}